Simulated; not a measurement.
{"formula": "Fe4N", "space_group": "Pm-3m", "property": "relaxed structure and ground state", "method": {"name": "revPBE+D3", "program": "dft", "in_general": "The crystal is relaxed with density functional theory in a plane-wave PAW code, using revPBE+D3, with spin. That is revPBE, a GGA functional, with the D3(BJ) correction for dispersion forces. DFT starts from a learned potential's guess (PET-MAD or PET-OMat) where that lies near the starting structure, and from the starting structure too where the guess goes far. A few collinear magnetic orders are tried wherever a moment survives, and the relaxation keeps the starting symmetry unless such an order lowers it. All this is at 0 K, for perfectly ordered crystals, without zero-point energy, spin–orbit coupling or a Hubbard U.", "caveats": ["This is the accepted structure, with N in an octahedron of Fe. It has also been described in P-43m."]}, "values": {"volume_Å3_per_atom": 10.6, "density_g_per_cm3": 7.44, "formation_energy_eV_per_atom": -0.019, "band_gap_eV": 0.0, "magnetic_order": "ferromagnetic", "net_spin_moment_μB_per_formula_unit": 9.9, "largest_atomic_spin_moment_μB": 2.99}, "structure": {"cell": {"a": 3.756}, "sites": [["Fe", "1a", 0, 0, 0], ["Fe", "3c", 0, 0.5, 0.5], ["N", "1b", 0.5, 0.5, 0.5]], "relaxed_in": "revPBE+D3", "starting_structure": "a calculated one from the Alexandria database", "before_relaxation": {"space_group": "Pm-3m", "cell": {"a": 3.793}, "sites": [["Fe", "1a", 0, 0, 0], ["Fe", "3c", 0, 0.5, 0.5], ["N", "1b", 0.5, 0.5, 0.5]]}}, "notes_on_the_results": {"notes": ["Relaxed Fe₄N: space group Pm-3m, 5 atoms in the primitive cell, 10.60 Å³ per atom, 7.44 g/cm³", "Neighbours: Fe1 has 12 Fe at 2.66 Å [cuboctahedron]. Fe2 has 2 N at 1.88 Å (180° apart) and 12 Fe at 2.66 Å. N has 6 Fe at 1.88 Å [NFe₆ octahedron].", "Formation energy: −0.019 eV per atom, from ferromagnetic bcc Fe (space group Im-3m) and N₂ molecules.", "Magnetism: ferromagnetic, with a net moment of 9.90 μB per formula unit (μ₀M = 2.176 T). The pairs that N bridges at over 140° are Fe–N–Fe at 3.76 Å (180°). The moments within atomic spheres, whose radii are about 0.4 of each atom's shortest bond and so grow with it, are Fe1 2.99, Fe2 2.15, N 0.04 μB.", "No state is clearly lower than this one, of those found from 16 collinear starts. On the structure relaxed from parallel spins, rougher runs with fewer k-points give the states these energies in meV per Fe, by the share of pairs that are opposed: parallel, 0; 1/3 of Fe1–Fe2 at 2.66 Å, 2/3 of Fe2–Fe2 at 2.66 Å and 1/3 of bridged Fe2–Fe2 at 3.76 Å, +38; 1/3 of Fe1–Fe2 at 2.66 Å, 1/3 of Fe2–Fe2 at 2.66 Å and 1/3 of bridged Fe2–Fe2 at 3.76 Å, +57; half of Fe1–Fe2 at 2.66 Å, half of Fe2–Fe2 at 2.66 Å and all of bridged Fe2–Fe2 at 3.76 Å, +146. With each relaxed and with the full k-points, the best other state lies 11.6 meV per Fe higher. The best other state turns over less often than the simplest orders do, as with two layers up and two down, or unevenly, as with one spin in four. The lowest of those simplest orders lies at +165 meV per Fe in the rougher runs. The list leaves out further states, from +60 up.", "Band gap (revPBE+D3): none, so it is a metal. The density of states at the Fermi level, averaged over about 0.1 eV, is 0.90 per eV per atom. Its spin polarisation is 54%, in favour of the minority spin."]}, "run_times": {"this_calculation": ["The learned potential PET-OMat, first guess at the structure, which DFT may not use (5 atoms): 9 s on 4 vCPUs (AMD EPYC).", "revPBE+D3 single point, 21 runs: from 3 s (5 atoms, 256 k-points, spin-polarised) to 32 s (10 atoms, 7×7×7 k-mesh, spin-polarised, light settings) on 4 vCPUs, summing to 3.4 min.", "revPBE+D3 relaxation, 2 runs (5 atoms, 686 k-points, spin-polarised): 9 s (4 steps) and 54 s (6 steps) on 4 vCPUs.", "revPBE+D3 relaxation (10 atoms, 384 k-points, spin-polarised, 6 steps): 13 s on 16 vCPUs (Intel Xeon).", "revPBE+D3 single point, 3 runs (spin-polarised, light settings): from 40 s (5 atoms, 686 k-points) to 2.9 min (10 atoms, 432 k-points) on 4 vCPUs, summing to 5.0 min.", "revPBE+D3 relaxation, with its SCF unconverged (5 atoms, 686 k-points, spin-polarised): 38 s on 4 vCPUs (AMD EPYC).", "revPBE+D3 relaxation (5 atoms, 686 k-points, spin-polarised, 8 steps): 63 s on 16 vCPUs (AMD EPYC).", "revPBE+D3 single point with band energies (5 atoms, 2,048 k-points, bands at 146 k-points, spin-polarised): 45 s on 4 vCPUs (Intel Xeon).", "s-dftd3, D3 dispersion energies at several volumes (5 atoms): 1 s on 4 vCPUs (AMD EPYC).", "Together these used 64 vCPU-minutes."]}}